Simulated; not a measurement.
{"formula": "Ge2V2O7", "space_group": "C2/c", "property": "refractive index and optical absorption", "method": {"name": "r²SCAN+U by independent particles, moved to HSE06's gap, without excitons, local fields, phonons or spin–orbit coupling", "program": "dft", "known_error": "We have no test on magnets, and in our tests on 54 other crystals with direct gaps over 1.2 eV, it missed the refractive index measured below the gap by 3% on average."}, "notes": ["In a magnet one shift for all transitions is crude, and those within an ion's own shell, which colour many such crystals, are missing.", "The onsets share the error of HSE06's gap. In our tests on seven magnetic oxides of Ti or V, HSE06's gap was 0.9 to 2.2 eV wider than the measured one.", "Coordinates of k are in the reciprocal axes of the conventional cell.", "The remaining notes are on the crystal's structure and ground state.", "In our tests on oxides, the gap in r²SCAN with a U missed measured ones by 0.5 eV on average, and was about as often too wide as too narrow.", "r²SCAN+U can choose the wrong magnetic order, or give one to a crystal that really has none."], "values": {"refractive_index_at_long_wavelengths": 1.85, "electronic_permittivity": 3.41, "refractive_index_at_589_nm": 1.88, "refractive_index_at_589_nm_by_polarisation": {"at 17° from c": 1.84, "at 37° from a": 1.89, "along b": 1.92}, "birefringence_at_long_wavelengths": 0.066, "birefringence_at_589_nm": 0.074, "abbe_number": 28, "onset_of_direct_absorption_at_1_per_μm_eV": 3.48, "onset_above_band_gap_eV": 0.0, "onset_of_direct_absorption_at_10_per_μm_eV": 4.1, "direct_absorption_at_589_nm_per_μm": 0, "efficiency_of_an_ideal_solar_cell_0.5_μm_thick_by_direct_absorption_percent": 1.2}, "structure": {"cell": {"a": 7.238, "b": 8.256, "c": 9.985, "beta": 110.05}, "sites": [["Ge", "8f", 0.1966, -0.0024, 0.2058], ["V", "8f", 0.0529, 0.3268, 0.9795], ["O", "4e", 0, 0.0752, 0.25], ["O", "8f", 0.099, 0.4776, 0.1354], ["O", "8f", 0.1482, 0.1833, 0.6152], ["O", "8f", 0.245, 0.1518, 0.099]], "relaxed_in": "r²SCAN+U (U = 1 eV on V)", "starting_structure": "a calculated one from the Materials Project"}, "ground_state": {"method": "r²SCAN+U", "program": "dft", "energy_above_hull_meV_per_atom": 58, "magnetic_order": "antiferromagnetic"}, "notes_on_the_results": {"notes": ["Every transition is moved up by 1.52 eV, which makes the least direct gap 3.48 eV, as in HSE06. That is also its band gap.", "The transition across r²SCAN+U's least direct gap, at the zone-boundary point k = (0.5, 0.5, −0.5), is weak: its Kane energy 2|p|²/m is 0.05 eV, as a mean over polarisations. No transition at that point up to 3.0 eV higher has a mean Kane energy of 1 eV.", "The polarisations' onsets lie close together: their spread, from where one reaches 1 per μm to where all do, is 0.05 eV.", "Up to 10 eV, the mean ε₂, smoothed, has peaks of 0.64 at 3.6 eV, 0.61 at 4.1 eV, 0.52 at 4.6 eV and 1.4 at 6.1 eV."]}, "run_times": {"this_property": ["HSE06 single point with band energies (22 atoms, 30 k-points, bands at 1 k-point, spin-polarised): 74 s on 16 vCPUs (AMD EPYC).", "r²SCAN+U single point with independent-particle optics, 2 runs (22 atoms, 144 k-points, spin-polarised): 62 s (1 k-point for the optics, 51 empty bands) and 17 min (83 empty bands) on 16 vCPUs (AMD EPYC).", "Together these used 5.0 vCPU-hours."]}}